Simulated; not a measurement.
{"material": "amorphous Dy₀.₆Al₀.₄O₀.₉₁N₀.₃₉ on monolayer MoSe₂", "family": "amorphous insulators on monolayer channels", "design": {"channel": "MoSe2", "host": "Dy", "guest": "Al", "share": 0.4, "nitrogen": 0.3}, "what": "one cell of amorphous Dy₀.₆Al₀.₄O₀.₉₁N₀.₃₉", "formula": "Al19Dy28N19O42", "method": "Quenched from the melt with the learned potential PET-MAD, which also gave the vibrations, and relaxed with its cell in r²SCAN (our DFT code). The gap with vibrations is from one snapshot, so its difference from the gap at rest is noisy. A gap is at Γ. It passes over one filled level for every 20 anions, and up to as many empty ones that are spread over fewer than ten atoms. The optical permittivity is from r²SCAN in VASP.", "check_against_measurements": {"summary": "This method failed its check, against 20 barriers for holes by photoemission on MoS₂ and WS₂ of one or more layers. A change of insulator was 1.31 eV off (root mean square), where 0.5 was allowed and predicting no change gives 1.28. The values were 1.0 eV off, and the worst, one each of TiO₂ and ZnO, 2.5 eV. Three changes of channel on silica were 0.95 eV off, against 0.57. Six conduction edges by internal photoemission were from 0.4 eV too low to 1.4 eV too high. These figures are from before hydrogen was tethered to the anions in the melt. The channel's gap, which the barrier for electrons subtracts, is unchecked, as are the density, the permittivity and the bonds.", "properties": {}}, "known_limit": "Where our DFT code holds a lanthanide's 4f shell in the core, it uses pslibrary's PAW files with an added f projector. That projector was set by agreement with VASP, so a repeat in VASP isn't wholly independent.", "caveats": ["The learned potential treated Dy as Y. DFT has Dy with its 4f shell in the core, so the edges leave out any 4f levels.", "By our own rule, a cell is partly crystallised if its cations' strongest Bragg peak is over half a perfect crystal's. Glassy ones have 0.15 to 0.4 of it, and some lie between.", "The hybrid's gaps of these glasses can miss those of real films by about 2 eV either way. Silica's is 9.9 eV against a measured 8.9 (Afanas'ev and Stesmans, 2000)."], "quench_ps": 13.8, "partly_crystallised": false, "density_g_cm3": 6.626, "optical_permittivity_zz": 4.167, "gap_ev": {"r2scan": 2.88, "hse06": 3.637, "dielectric_dependent_pbe0": 4.281, "dielectric_dependent_pbe0_with_vibrations": 4.297}, "cations": {"Al": {"anions_around": 4.0, "median_bond_angstrom": 1.818}, "Dy": {"anions_around": 6.0, "median_bond_angstrom": 2.321}}, "largest_force_left_ev_angstrom": 0.035, "structure_from_learned_potential": {"lattice_angstrom": [[11.505, 0.0, 0.0], [0.0, 11.505, 0.0], [0.0, 0.0, 11.505]], "sites_fractional": [["Dy", 0.4724, 0.1493, 0.8856], ["O", 0.8729, 0.8009, 0.1833], ["N", 0.7087, 0.614, 0.2951], ["Dy", 0.0968, 0.7974, 0.0896], ["Al", 0.0862, 0.7012, 0.4668], ["Dy", 0.4161, 0.6674, 0.0811], ["O", 0.6923, 0.8251, 0.0407], ["Dy", 0.487, 0.0139, 0.1726], ["Al", 0.6722, 0.5758, 0.4449], ["O", 0.1044, 0.9347, 0.2218], ["Al", 0.0558, 0.1496, 0.3878], ["N", 0.5402, 0.4775, 0.4454], ["Dy", 0.9044, 0.6157, 0.6194], ["Al", 0.8382, 0.864, 0.0461], ["Al", 0.3817, 0.693, 0.822], ["Al", 0.2548, 0.321, 0.4743], ["Dy", 0.6767, 0.789, 0.2344], ["Dy", 0.9648, 0.3924, 0.4724], ["Al", 0.1135, 0.8997, 0.5586], ["O", 0.4868, 0.236, 0.2737], ["O", 0.336, 0.9522, 0.3035], ["N", 0.8728, 0.2224, 0.5283], ["O", 0.9213, 0.4254, 0.6747], ["Dy", 0.9723, 0.0977, 0.6371], ["O", 0.052, 0.6398, 0.7837], ["O", 0.326, 0.8265, 0.7756], ["Al", 0.2395, 0.9483, 0.807], ["N", 0.7587, 0.525, 0.0626], ["O", 0.7505, 0.8919, 0.3742], ["N", 0.9224, 0.1218, 0.2906], ["N", 0.292, 0.0971, 0.8515], ["O", 0.1857, 0.3989, 0.1211], ["O", 0.9513, 0.4112, 0.919], ["O", 0.326, 0.1991, 0.5473], ["Dy", 0.1541, 0.4993, 0.9648], ["O", 0.2113, 0.7923, 0.508], ["Dy", 0.7109, 0.0341, 0.7495], ["N", 0.4845, 0.5122, 0.1702], ["O", 0.671, 0.361, 0.2559], ["Al", 0.6093, 0.2437, 0.175], ["O", 0.612, 0.4747, 0.7834], ["Dy", 0.2434, 0.2461, 0.7277], ["N", 0.6133, 0.2342, 0.5011], ["Dy", 0.1642, 0.5442, 0.2639], ["Dy", 0.8955, 0.591, 0.2151], ["Dy", 0.194, 0.5583, 0.6735], ["N", 0.2993, 0.4179, 0.351], ["Dy", 0.9355, 0.1308, 0.9168], ["N", 0.1739, 0.1804, 0.2827], ["Al", 0.3525, 0.7996, 0.2793], ["O", 0.4106, 0.3245, 0.8098], ["O", 0.8157, 0.6772, 0.7729], ["Al", 0.574, 0.3315, 0.3827], ["O", 0.1504, 0.4102, 0.7899], ["O", 0.749, 0.9898, 0.5735], ["Dy", 0.762, 0.3493, 0.9588], ["N", 0.6687, 0.0995, 0.2077], ["O", 0.5285, 0.9085, 0.5078], ["O", 0.7885, 0.4991, 0.5123], ["O", 0.6691, 0.7107, 0.545], ["N", 0.7807, 0.2191, 0.81], ["N", 0.4258, 0.6254, 0.6815], ["Al", 0.586, 0.8595, 0.9361], ["N", 0.1236, 0.9587, 0.7003], ["N", 0.3827, 0.6778, 0.3733], ["O", 0.0952, 0.1647, 0.0202], ["Dy", 0.7521, 0.3205, 0.6395], ["O", 0.0443, 0.2145, 0.7662], ["Al", 0.4265, 0.528, 0.3378], ["Dy", 0.7578, 0.1176, 0.4166], ["Dy", 0.4005, 0.7643, 0.5432], ["Dy", 0.4823, 0.0999, 0.5465], ["N", 0.0772, 0.5546, 0.5199], ["O", 0.9954, 0.4364, 0.2835], ["Al", 0.6784, 0.8668, 0.5089], ["Dy", 0.3166, 0.2926, 0.2079], ["O", 0.8561, 0.2358, 0.076], ["Al", 0.6492, 0.5065, 0.1859], ["O", 0.5338, 0.0995, 0.7222], ["Al", 0.2129, 0.0738, 0.9883], ["O", 0.9395, 0.7996, 0.9562], ["O", 0.1685, 0.9254, 0.9515], ["O", 0.8953, 0.9956, 0.7863], ["Al", 0.2191, 0.0341, 0.2404], ["Dy", 0.0304, 0.2743, 0.1653], ["O", 0.2619, 0.7313, 0.1702], ["Al", 0.0031, 0.3628, 0.7837], ["O", 0.1076, 0.2649, 0.4917], ["N", 0.3284, 0.5803, 0.9252], ["Dy", 0.6323, 0.6759, 0.7446], ["O", 0.0617, 0.0165, 0.4679], ["O", 0.5705, 0.2832, 0.0262], ["O", 0.8604, 0.0111, 0.0509], ["O", 0.5109, 0.7243, 0.9127], ["Dy", 0.4842, 0.447, 0.9277], ["O", 0.4876, 0.8229, 0.1899], ["O", 0.521, 0.9884, 0.9847], ["O", 0.2869, 0.4067, 0.6029], ["Dy", 0.9913, 0.8312, 0.7737], ["Dy", 0.898, 0.6049, 0.9344], ["Al", 0.8223, 0.1093, 0.1637], ["N", 0.0406, 0.6081, 0.0788], ["N", 0.9816, 0.7979, 0.5478], ["O", 0.0468, 0.7043, 0.3179], ["Dy", 0.9528, 0.8914, 0.3412], ["O", 0.3094, 0.0822, 0.1122], ["O", 0.646, 0.8634, 0.7973], ["Dy", 0.4693, 0.4411, 0.6341]]}, "structure_after_r2scan": {"lattice_angstrom": [[11.55, -0.378, -0.216], [-0.378, 11.326, 0.118], [-0.216, 0.118, 11.513]], "sites_fractional": [["Dy", 0.4783, 0.1503, 0.8715], ["O", 0.872, 0.7951, 0.188], ["N", 0.7082, 0.6142, 0.2947], ["Dy", 0.0929, 0.7971, 0.1003], ["Al", 0.0889, 0.7009, 0.4626], ["Dy", 0.4098, 0.6644, 0.0808], ["O", 0.6904, 0.8274, 0.0432], ["Dy", 0.484, 0.0172, 0.1625], ["Al", 0.6773, 0.5731, 0.445], ["O", 0.1062, 0.9363, 0.2291], ["Al", 0.0662, 0.1482, 0.3835], ["N", 0.5425, 0.4706, 0.4504], ["Dy", 0.909, 0.6157, 0.6202], ["Al", 0.8384, 0.8612, 0.051], ["Al", 0.3852, 0.6961, 0.823], ["Al", 0.2541, 0.3256, 0.4739], ["Dy", 0.6737, 0.7888, 0.2323], ["Dy", 0.9659, 0.3884, 0.4732], ["Al", 0.1149, 0.8982, 0.5611], ["O", 0.4859, 0.2321, 0.2723], ["O", 0.3443, 0.9532, 0.3067], ["N", 0.8644, 0.2205, 0.5366], ["O", 0.9197, 0.424, 0.6733], ["Dy", 0.966, 0.0854, 0.6312], ["O", 0.0555, 0.6389, 0.7912], ["O", 0.3235, 0.8279, 0.7851], ["Al", 0.2393, 0.9475, 0.8113], ["N", 0.7517, 0.5225, 0.0619], ["O", 0.7519, 0.8943, 0.3697], ["N", 0.9256, 0.1247, 0.2936], ["N", 0.2917, 0.101, 0.855], ["O", 0.1856, 0.4072, 0.1188], ["O", 0.9474, 0.4067, 0.9143], ["O", 0.3285, 0.2096, 0.5502], ["Dy", 0.1452, 0.5066, 0.9598], ["O", 0.2153, 0.7978, 0.5124], ["Dy", 0.7025, 0.0356, 0.7278], ["N", 0.4808, 0.5096, 0.1716], ["O", 0.6709, 0.3645, 0.2613], ["Al", 0.609, 0.2456, 0.178], ["O", 0.6115, 0.4866, 0.7891], ["Dy", 0.2359, 0.2454, 0.7267], ["N", 0.6156, 0.2201, 0.4954], ["Dy", 0.1619, 0.545, 0.2602], ["Dy", 0.8926, 0.5864, 0.22], ["Dy", 0.1967, 0.5633, 0.6788], ["N", 0.2992, 0.4223, 0.3503], ["Dy", 0.9254, 0.1313, 0.9143], ["N", 0.1827, 0.1831, 0.2831], ["Al", 0.3586, 0.7997, 0.2785], ["O", 0.4123, 0.329, 0.8055], ["O", 0.825, 0.6864, 0.77], ["Al", 0.5747, 0.3273, 0.3846], ["O", 0.1498, 0.4089, 0.7916], ["O", 0.779, 0.9797, 0.5704], ["Dy", 0.7552, 0.3424, 0.9578], ["N", 0.6681, 0.1022, 0.2068], ["O", 0.5481, 0.9104, 0.5161], ["O", 0.7933, 0.4954, 0.5064], ["O", 0.6797, 0.705, 0.5458], ["N", 0.7615, 0.2145, 0.8113], ["N", 0.4266, 0.6326, 0.6829], ["Al", 0.5864, 0.8639, 0.9371], ["N", 0.1229, 0.9606, 0.7013], ["N", 0.395, 0.6811, 0.3772], ["O", 0.0937, 0.1658, 0.0157], ["Dy", 0.7485, 0.3185, 0.6326], ["O", 0.0332, 0.2116, 0.7628], ["Al", 0.4309, 0.5297, 0.3428], ["Dy", 0.7569, 0.1113, 0.4136], ["Dy", 0.4032, 0.7709, 0.5428], ["Dy", 0.4689, 0.0964, 0.5309], ["N", 0.0782, 0.5551, 0.5249], ["O", 0.9968, 0.4316, 0.2841], ["Al", 0.6915, 0.8613, 0.5066], ["Dy", 0.3221, 0.3058, 0.205], ["O", 0.8566, 0.2369, 0.0747], ["Al", 0.6452, 0.5064, 0.1852], ["O", 0.5215, 0.0892, 0.7081], ["Al", 0.2077, 0.0763, 0.9873], ["O", 0.9353, 0.7975, 0.9659], ["O", 0.1599, 0.922, 0.9505], ["O", 0.8887, 0.9928, 0.7883], ["Al", 0.2265, 0.0369, 0.244], ["Dy", 0.0345, 0.2734, 0.1619], ["O", 0.2615, 0.727, 0.1713], ["Al", 0.001, 0.3606, 0.7818], ["O", 0.1061, 0.2639, 0.4893], ["N", 0.3263, 0.5768, 0.922], ["Dy", 0.6388, 0.6825, 0.7448], ["O", 0.0668, 0.0173, 0.4691], ["O", 0.5673, 0.2836, 0.028], ["O", 0.8623, 0.0111, 0.0594], ["O", 0.5129, 0.722, 0.9183], ["Dy", 0.4874, 0.4534, 0.9295], ["O", 0.4857, 0.8263, 0.1865], ["O", 0.5183, 0.9887, 0.9787], ["O", 0.2805, 0.4138, 0.604], ["Dy", 0.9897, 0.832, 0.789], ["Dy", 0.893, 0.5994, 0.9383], ["Al", 0.8206, 0.1097, 0.1652], ["N", 0.0343, 0.6034, 0.0815], ["N", 0.9835, 0.7937, 0.5319], ["O", 0.0524, 0.7006, 0.3122], ["Dy", 0.9534, 0.8918, 0.3437], ["O", 0.3056, 0.082, 0.1126], ["O", 0.6461, 0.8678, 0.8006], ["Dy", 0.4643, 0.4456, 0.6391]]}, "run_times": ["r²SCAN and HSE06 on the channel in our DFT code, 2 runs (3 to 12 atoms): 10 to 58 s each on 16 vCPUs (AMD EPYC).", "melt, quench and vibrations of the glass with PET-MAD, 6 runs (108 atoms): 2,510 to 3,052 s each on 4 vCPUs (AMD EPYC).", "r²SCAN relaxation of the glass in our DFT code, 6 runs (108 atoms): 122 to 283 s each on 16 vCPUs (AMD EPYC).", "levels of the glass in our DFT code, once with HSE06 and twice with dielectric-dependent PBE0, 6 runs (108 atoms): 215 to 711 s each on 16 vCPUs (AMD EPYC, Intel Xeon).", "melt and quench of the film with PET-MAD, 16 runs (143 atoms): 2,087 to 2,747 s each on 4 vCPUs (AMD EPYC).", "relaxation of the sheet on the film with PET-MAD and D3, 16 runs (179 atoms): 453 to 645 s each on 4 vCPUs (AMD EPYC).", "r²SCAN+rVV10 relaxation of the stack in our DFT code, 16 runs (179 atoms): 103 to 230 s each on 16 vCPUs (AMD EPYC, Intel Xeon)."]}